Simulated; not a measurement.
{"formula": "SrPd2Ge2", "space_group": "P4/nmm", "property": "relaxed structure and formation energy", "method": {"name": "r²SCAN", "program": "dft", "known_error": "On alloys and other crystals with few anions or none in our tests, it missed measured formation enthalpies by 0.05 eV per atom and volumes by 1.5% on average. Its competing phases and elements may have used any of our builds. Put on one zero, their energies agreed within 0.13 meV per atom in nine of ten, but about one magnetic run in fifty ended in another state."}, "notes": ["A learned potential took the relaxation's first steps, and DFT finished it. No distortion of lower symmetry was looked for, except any that an order of spins or orbitals brings, so the crystal may be unstable against one.", "The hull is built from a list of measured and predicted phases of these elements, in the same method. Most of those were relaxed by a learned potential and then loosely by DFT, which in a few left the potential's cell as it was.", "In our tests the cohesive energies of 22 transition metals missed by 0.4 eV per atom on average, and a compound carries its elements' errors in proportion.", "The states at the Fermi level are averaged over about 0.1 eV.", "A label such as Pd1 counts that element's sites, in the structure's order.", "The formation energy is relative to fcc Sr (ferromagnetic in r²SCAN, unlike the real metal; the moments lower that metal by about 8 meV per Sr atom), fcc Pd (ferromagnetic in r²SCAN, unlike the real metal; the moments lower that metal by about 10 meV per Pd atom) and diamond Ge."], "structure": {"origin_choice": 2, "cell": {"a": 4.402, "c": 10.221}, "sites": [["Sr", "2c", 0.25, 0.25, 0.2534], ["Pd", "2a", 0.75, 0.25, 0], ["Pd", "2c", 0.25, 0.25, 0.6275], ["Ge", "2b", 0.75, 0.25, 0.5], ["Ge", "2c", 0.25, 0.25, 0.8775]], "relaxed_in": "r²SCAN", "before_relaxation": {"source": "a calculated one from the Alexandria database", "space_group": "P4/nmm", "origin_choice": 2, "cell": {"a": 4.425, "c": 10.351}, "sites": [["Sr", "2c", 0.25, 0.25, 0.2531], ["Pd", "2a", 0.75, 0.25, 0], ["Pd", "2c", 0.25, 0.25, 0.6295], ["Ge", "2b", 0.75, 0.25, 0.5], ["Ge", "2c", 0.25, 0.25, 0.8776]]}}, "values": {"formation_energy_eV_per_atom": -0.709, "energy_above_hull_meV_per_atom": 21, "cohesive_energy_eV_per_atom": 4.26, "band_gap_eV": 0.0, "states_at_fermi_level_per_eV_per_atom": 0.46, "unenhanced_sommerfeld_coefficient_mJ_per_K2_per_mol_of_atoms": 1.07, "density_g_per_cm3": 7.47, "volume_Å3_per_atom": 19.8, "magnetic_order": "none", "dimensions_of_bonding": 3, "is_polar": false, "nearest_neighbours_Å": {"Pd–Ge": 2.53, "Sr–Pd": 3.34}, "neighbours": {"Sr": "8 Pd (4 at 3.34 and 4 at 3.40 Å) and 8 Ge (4 at 3.35 and 4 at 3.39 Å) [1 more Ge at 3.84 Å]", "Pd1": "4 Ge at 2.53 Å, 4 Pd at 3.11 Å and 4 Sr at 3.40 Å", "Pd2": "5 Ge at 2.56 Å and 4 Sr at 3.34 Å", "Ge1": "4 Pd at 2.56 Å, 4 Ge at 3.11 Å and 4 Sr at 3.35 Å", "Ge2": "5 Pd (4 at 2.53 and 1 at 2.56 Å) and 4 Sr at 3.39 Å [1 more Sr at 3.84 Å]"}, "lowest_mixture_of_other_formulas": [{"formula": "Sr2Pd5Ge4", "space_group": "Cmce", "share_of_atoms": 0.733, "formation_energy_eV_per_atom": -0.706, "structure_is_by_analogy": true}, {"formula": "Sr2Pd3Ge5", "space_group": "Ibam", "share_of_atoms": 0.167, "formation_energy_eV_per_atom": -0.644, "structure_is_from": "Alexandria"}, {"formula": "Sr2PdGe3", "space_group": "Fmmm", "share_of_atoms": 0.1, "formation_energy_eV_per_atom": -0.753, "structure_is_from": "Alexandria"}], "energy_above_that_mixture_meV_per_atom": -9}, "measured": ["Measured on SrPd2Ge2 (ThCr2Si2 type, I4/mmm): band gap 0 eV (a metal, no gap).", "Measured on SrPd2Ge2 (I4/mmm): band gap 0 eV (a metal, no gap)."], "notes_on_the_results": {"notes": ["The crystal lies 21 meV per atom above another structure of this formula, one from the Materials Project in space group I4/mmm. That structure has a formation energy of −0.731 eV per atom and 19.9 Å³ per atom, and is listed with 5 atoms in its primitive cell. On its own mesh of k-points, that structure's gap is zero in r²SCAN. The Materials Project or the COD lists a sample in that space group.", "No lower state came from starting with parallel spins."]}, "run_times": {"relaxation_and_ground_state": ["The learned potential PET-MAD, first guess at the structure, which DFT may not use (10 atoms): 12 s on 4 vCPUs (AMD EPYC).", "r²SCAN single point, 5 runs (10 atoms): from 11 s (192 k-points, light settings) to 18 s (192 k-points, spin-polarised, light settings) on 4 vCPUs (AMD EPYC), summing to 76 s.", "r²SCAN relaxation (10 atoms, 196 k-points, 6 steps): 9 s on 16 vCPUs (AMD EPYC).", "r²SCAN single point with band energies (10 atoms, 256 k-points, bands at 115 k-points): 12 s on 16 vCPUs (AMD EPYC).", "Together these used 11 vCPU-minutes."]}}